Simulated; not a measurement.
{"formula": "Sr2CrN3", "space_group": "P-1", "property": "Seebeck coefficient against doping and temperature", "of": {"carriers": "holes"}, "method": {"name": "Boltzmann equation at a constant relaxation time, on r²SCAN's bands with spin–orbit coupling", "program": "The DFT code and BoltzTraP2 26.3.1", "known_error": "In our tests on 18 doped crystals with gaps under 1 eV in r²SCAN, it missed 76 measured coefficients by 24 μV/K in the median, and nine in ten by under 100."}, "notes": ["BoltzTraP2 interpolated the bands from 369 k-points that symmetry leaves distinct, and misses further points near the edges by about 1 meV.", "Each mass is that of one parabolic band with as many holes and the same conductivity or Seebeck coefficient. Those are of the holes alone, and count the undoped crystal's own among them.", "The values without an axis are for grains of all orientations side by side. In so low a symmetry the axes are the conductivity's principal ones, which are found anew at each doping and temperature.", "While one sign of carrier conducts, the coefficient depends on how the relaxation time changes with energy, and not on its length. The second set of values has scattering in proportion to the density of states, which in doped crystals missed measurements by more, nearly always falling short, and sometimes had the wrong sign.", "The highest power factor is sought among the dopings of 10¹⁷ to 10²¹ per cm³ that give the coefficient the carriers' own sign, and leave the Fermi level within 0.5 eV of the gap.", "Doping only moves the Fermi level in the static crystal's bands, which is crude at 10²¹ per cm³. Phonon drag and polarons are left out, and whether the crystal can be so doped or so heated isn't calculated."], "caution": "Some of these results are doubtful; see the notes after them.", "values": {"net_doping_per_cm3": [1e+18, 1e+19, 1e+20, 1e+21], "seebeck_coefficient_microvolt_per_K": {"300 K": [734, 536, 338, 142], "600 K": [717, 574, 375, 172], "900 K": [-337, 204, 380, 182]}, "seebeck_coefficient_with_scattering_by_density_of_states_microvolt_per_K": {"300 K": [684, 486, 291, 115], "600 K": [554, 551, 355, 156], "900 K": [-510, -175, 354, 172]}, "seebeck_coefficient_by_axis_microvolt_per_K": {"best conducting": {"300 K": [734, 536, 337, 138], "600 K": [737, 570, 372, 168], "900 K": [-453, 272, 380, 178]}, "second": {"300 K": [728, 530, 332, 138], "600 K": [694, 576, 379, 181], "900 K": [-169, 53, 384, 192]}, "third": {"300 K": [744, 545, 348, 158], "600 K": [678, 582, 384, 178], "900 K": [-204, 246, 379, 181]}}, "conductivity_over_relaxation_time_1e18_per_ohm_m_s": {"300 K": [0.0069, 0.069, 0.68, 6.0], "600 K": [0.0046, 0.044, 0.44, 3.9], "900 K": [0.051, 0.048, 0.31, 2.8]}, "conductivity_over_relaxation_time_by_axis_1e18_per_ohm_m_s": {"best conducting": {"300 K": [0.013, 0.13, 1.3, 11], "600 K": [0.0082, 0.08, 0.79, 7.0], "900 K": [0.088, 0.076, 0.55, 4.9]}, "second": {"300 K": [0.0046, 0.046, 0.45, 3.9], "600 K": [0.003, 0.029, 0.29, 2.6], "900 K": [0.041, 0.042, 0.21, 1.9]}, "third": {"300 K": [0.0034, 0.034, 0.33, 3.0], "600 K": [0.0026, 0.024, 0.24, 2.2], "900 K": [0.024, 0.027, 0.17, 1.6]}}, "undoped_seebeck_coefficient_microvolt_per_K": {"600 K": -494, "900 K": -391}, "undoped_seebeck_coefficient_with_scattering_by_density_of_states_microvolt_per_K": {"600 K": -749, "900 K": -522}, "undoped_seebeck_coefficient_by_axis_microvolt_per_K": {"best conducting": {"600 K": -645, "900 K": -491}, "second": {"600 K": -324, "900 K": -242}, "third": {"600 K": -206, "900 K": -258}}, "undoped_conductivity_over_relaxation_time_1e18_per_ohm_m_s": {"600 K": 0.0019, "900 K": 0.055}, "undoped_conductivity_over_relaxation_time_by_axis_1e18_per_ohm_m_s": {"best conducting": {"600 K": 0.0033, "900 K": 0.098}, "second": {"600 K": 0.0015, "900 K": 0.043}, "third": {"600 K": 0.00086, "900 K": 0.026}}, "undoped_carriers_of_each_sign_per_cm3": {"600 K": 9.2e+16, "900 K": 3.3e+18}, "fermi_level_below_the_valence_band_top_eV": {"300 K": [-0.16, -0.1, -0.04, 0.03], "600 K": [-0.38, -0.26, -0.14, -0.01], "900 K": [-0.51, -0.42, -0.25, -0.06]}, "conductivity_mass_in_electron_masses": {"300 K": [4.1, 4.1, 4.1, 4.7], "600 K": [6.3, 6.3, 6.4, 7.2], "900 K": [9.0, 9.0, 9.1, 10]}, "seebeck_mass_in_electron_masses": {"300 K": [6.5, 6.5, 6.4, 5.6], "600 K": [4.3, 4.3, 4.3, 3.8], "900 K": [3.2, 3.2, 3.1, 2.7]}, "highest_power_factor_over_relaxation_time_1e10_W_per_m_K2_s": {"300 K": 13, "600 K": 12, "900 K": 9.5}, "doping_at_that_power_factor_per_cm3": {"300 K": 6e+20, "600 K": 7e+20, "900 K": 8e+20}, "seebeck_coefficient_at_that_power_factor_microvolt_per_K": {"300 K": 187, "600 K": 200, "900 K": 200}, "gap_of_these_bands_eV": 0.93}, "structure": {"cell": {"a": 5.716, "b": 5.952, "c": 6.644, "alpha": 72.94, "beta": 67.99, "gamma": 64.38}, "sites": [["Sr", "2i", 0.0839, 0.1851, 0.1699], ["Sr", "2i", 0.3416, 0.557, 0.3032], ["Cr", "2i", 0.3617, 0.0575, 0.6819], ["N", "2i", 0.1327, 0.3542, 0.7372], ["N", "2i", 0.3089, 0.9163, 0.4923], ["N", "2i", 0.4003, 0.8377, 0.909]], "relaxed_in": "r²SCAN", "starting_structure": "a measured one from the Crystallography Open Database"}, "ground_state": {"method": "r²SCAN", "program": "dft", "energy_above_hull_meV_per_atom": 0, "magnetic_order": "none"}, "notes_on_the_results": {"notes": ["The undoped crystal's own electrons and holes change the coefficient by 10 μV/K or more up to 10¹⁸ per cm³ at 600 K and up to 10¹⁹ at 900 K, and the second set's often at heavier doping and lower temperature too. Those values, of which some even have their sign reversed, hang on the gap, and on giving electrons and holes the same relaxation time. r²SCAN usually makes a gap too narrow. HSE06 gives these bands a gap of 1.94 eV.", "The bands have a gap of 0.93 eV, against a gap of 0.93 eV without spin–orbit coupling.", "Within 0.3 eV of their top, the valence bands have maxima at a point near k = (0.17, 0.4, −0.07) (2 valleys). Here k is in the reciprocal axes of the conventional cell. Valleys with a barrier of under 15 meV between them count as one.", "The undoped values hang on the gap, and the coefficient above all on the assumption that electrons and holes have the same relaxation time. At 600 K they hold only for a perfect crystal, since a real one's defects can outnumber so few carriers. At 300 K the gap is too wide for the sums to give them.", "The remaining notes are on the crystal's structure and ground state.", "At its size, the gap in r²SCAN is typically 20 to 40% too narrow, by our tests, and can be under half the real one."]}, "run_times": {"this_property": ["r²SCAN+SOC single point with band energies, 2 runs (12 atoms, 100 k-points): 37 s (bands at 106 k-points) and 56 s (bands at 303 k-points) on 16 vCPUs (AMD EPYC).", "BoltzTraP2, band interpolation and Boltzmann transport (12 atoms, 7 bands, 369 irreducible k-points): 4 s on 4 vCPUs (Intel Xeon).", "BoltzTraP2, band interpolation and search for valleys (12 atoms, 7 bands, 369 irreducible k-points): 2 s on 4 vCPUs (Intel Xeon).", "Together these used 25 vCPU-minutes."]}}